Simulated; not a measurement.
{"formula": "Cu5ZnAl", "space_group": "Cmcm", "property": "optical response and colour of a metal", "method": {"name": "r²SCAN", "program": "dft", "known_error": "In our tests on 21 metals, its reflectance near 633 nm missed the measured one by 4 percentage points in the median, but by 19 to 28 in copper, TiN and AuAl₂, and in an earlier test by 38 in VN."}, "notes": ["The spectrum is that of independent particles, without local fields or spin–orbit coupling. The free electrons' damping isn't calculated, but taken as 0.1 eV. The transitions between bands are smeared by 0.1 eV, and their lifetimes, which would smooth peaks and dips, are left out.", "A reflectance is a flat surface's at normal incidence, and the colour is that of its mirror reflection in daylight. They and ε are means over polarisations. The film is free-standing and has that mean ε, and the sunlight is AM1.5G. The sphere is far smaller than the wavelength, and a value for a range is a mean over photon energy.", "r²SCAN puts the filled d bands of Cu too high, so any transitions from them begin too low, in a true metal by some tenths of an eV.", "The lowest plasmon is taken as the first energy at which ε₁ rises through zero with an ε₂ under 2, or under 5 if that zero is sharp. The strongest peak of energy loss can lie far higher. Over 8 eV ε₁ often grazes zero, so the plasmon can be many eV wide, and another zero could have counted. Its energy hasn't been tested against measurement."], "values": {"unscreened_plasma_energy_of_free_electrons_eV": 6.57, "least_unscreened_plasma_energy_over_polarisations_eV": 6.41, "polarisation_of_plasmon_and_onset": "none, as they are those of the mean ε", "lowest_plasmon_eV": 12.58, "interband_onset_eV": null, "reflectance_percent": {"450 nm": 49, "550 nm": 72, "633 nm": 79, "650 nm": 80}, "permittivity_at_633_nm": {"ε1": -17, "ε2": 10}, "interband_ε2": {"0.5 eV": 68, "0.75 eV": 55, "1 eV": 46, "1.25 eV": 27, "1.5 eV": 20, "2 eV": 9.0, "3 eV": 9.0, "5 eV": 6.1}, "plasmonic_quality_−ε1/ε2_at_633_nm": 1.7, "colour_CIELAB": {"L*": 88, "a*": 0, "b*": 19, "C*": 19}, "sunlight_absorbed_by_an_opaque_piece_percent": 25, "daylight_through_a_10_nm_film_percent": 38, "width_of_hyperbolic_range_eV": 0.0, "absorption_of_a_small_sphere_in_water_um2_per_um3": {"400 to 700 nm": 25, "700 to 1350 nm": 2.4}, "mean_interband_ε2_from_800_to_2500_nm": 41}, "structure": {"cell": {"a": 7.238, "b": 5.077, "c": 9.74}, "sites": [["Cu", "4c", 0, 0.0971, 0.25], ["Cu", "16h", 0.2189, 0.356, 0.1153], ["Zn", "4c", 0, 0.6301, 0.25], ["Al", "4a", 0, 0, 0]], "relaxed_in": "r²SCAN", "starting_structure": "a calculated one from the Alexandria database"}, "ground_state": {"method": "r²SCAN", "program": "dft", "energy_above_hull_meV_per_atom": 96, "magnetic_order": "none"}, "notes_on_the_results": {"notes": ["The free electrons' plasma energy is 6.57 eV (6.6 along a, 6.6 along b and 6.4 along c). With the transitions between bands, the lowest plasmon lies at 12.58 eV, where the mean ε₁ rises through zero and ε₂, with the free electrons' part, is 1.3.", "Up to 8 eV, the mean ε₂ of the transitions between bands has a local peak of 9.1 at 3.6 eV. It is already over 1 at 0.3 eV, the lowest energy that is looked at, so no onset is given. A clear window, in which it stays under 1 just above the plasmon, is looked for only where the plasmon lies under 5 eV.", "At 633 nm, depending on the polarisation, it reflects 81% along a, 78% along b and 80% along c, a contrast of 3 points.", "The absorption of a small sphere of it in water has no strong, clear peak between 0.5 and 5 eV, but rises to 87 μm² per μm³ by 5 eV. The sphere's plasmon needs ε₁ near −3.5 and a small ε₂.", "From 2.80 eV to 2.97 eV, ε₁ is negative for one polarisation and positive for another. But to count as hyperbolic it has to be larger in size than ε₂ in both, and no such range is 0.05 eV wide. Within that stretch it comes nearest at 2.88 eV, where ε is −5.1 + 8.6i along a, 0.50 + 9.7i along b and −2.7 + 7.4i along c."]}, "run_times": {"this_property": ["r²SCAN single point with independent-particle optics (14 atoms, 400 k-points, 100-point k-mesh for the optics, 171 bands, k·p interpolation between the k-points): 4.0 min on 4 vCPUs (Intel Xeon)."]}}